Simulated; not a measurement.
{"formula": "RbCaAs", "space_group": "P4/nmm", "property": "refractive index and optical absorption", "method": {"name": "r²SCAN+rVV10 by independent particles, moved to HSE06's gap, without excitons, local fields, phonons or spin–orbit coupling", "program": "dft", "known_error": "In our tests on 54 crystals with direct gaps over 1.2 eV, it missed the refractive index measured below the gap by 3% on average, while Abbe numbers were about a quarter too high, and absorption near the edge was often only half the measured."}, "notes": ["The onsets share the error of HSE06's gap. In our tests on 150 semiconductors to which it gave 1 to 4 eV, HSE06 missed the measured gap by 0.3 eV on average, and was up to about 1 eV too narrow in ionic ones.", "The remaining notes are on the crystal's structure and ground state.", "The gap in r²SCAN+rVV10 is typically 20 to 30% too narrow, by our tests."], "structure": {"origin_choice": 2, "cell": {"a": 5.114, "c": 7.887}, "sites": [["Rb", "2c", 0.25, 0.25, 0.3733], ["Ca", "2a", 0.75, 0.25, 0], ["As", "2c", 0.25, 0.25, 0.8135]], "relaxed_in": "r²SCAN+rVV10", "starting_structure": "a calculated one from the Materials Project"}, "values": {"refractive_index_at_long_wavelengths": 2.36, "electronic_permittivity": 5.55, "refractive_index_at_589_nm": 2.67, "refractive_index_at_589_nm_by_polarisation": {"across c": 2.68, "along c": 2.66}, "birefringence_at_long_wavelengths": 0.022, "birefringence_at_589_nm": 0.018, "abbe_number": null, "onset_of_direct_absorption_at_1_per_μm_eV": 2.42, "onset_above_band_gap_eV": 0.31, "onset_of_direct_absorption_at_10_per_μm_eV": 2.78, "direct_absorption_at_589_nm_per_μm": 0, "efficiency_of_an_ideal_solar_cell_0.5_μm_thick_by_direct_absorption_percent": 12.0}, "ground_state": {"method": "r²SCAN+rVV10", "program": "dft", "energy_above_hull_meV_per_atom": 0, "magnetic_order": "none"}, "notes_on_the_results": {"notes": ["Every transition is moved up by 0.29 eV, which makes the least direct gap 2.32 eV, as in HSE06. The band gap in HSE06 is 2.11 eV, and without phonons nothing is absorbed between the two.", "The transition across r²SCAN+rVV10's least direct gap, at Γ, is forbidden or nearly so: its Kane energy 2|p|²/m is under 0.01 eV. The first transition at that point whose mean Kane energy is 1 eV or more lies 0.07 eV higher.", "Some polarisation reaches 1 per μm at 2.40 eV, and at 2.65 eV all of them do, a spread of 0.24 eV. By axis, it is first reached at 2.40 eV across c and 2.65 eV along c.", "Up to 9 eV, the mean ε₂, smoothed, has peaks of 10 at 3.7 eV, 9.8 at 4.7 eV and 2.6 at 7.3 eV.", "The mean index rises by 0.3998 from 656 to 486 nm, for an Abbe number of 4.2, which doesn't count, since the crystal absorbs at or near those wavelengths.", "Sunlight (AM1.5G) offers 12.3 mA/cm² above the band gap of 2.11 eV, of which a film 500 nm thick on a mirror, with no reflection at its front, absorbs 7.2 by direct transitions. With only the radiative loss of a perfect absorber with that gap, a film's efficiency would be 12.0%."]}, "run_times": {"this_property": ["HSE06 single point with band energies (6 atoms, 75 k-points, bands at 5 k-points): 14 s on 16 vCPUs (AMD EPYC).", "r²SCAN+rVV10 single point with independent-particle optics, 2 runs (6 atoms, 96 k-points): 16 s (1 k-point for the optics, 23 empty bands) and 80 s (46 empty bands) on 4 vCPUs (AMD EPYC).", "Together these used 10 vCPU-minutes."]}}